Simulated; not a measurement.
{"formula": "Tl2BiP2S7", "space_group": "C2/c", "property": "the band gap in LAK, TASK, mTASK or HLE17, semilocal stand-ins for a hybrid", "method": {"name": "a meta-GGA made for gaps, starting from the crystal as relaxed in r²SCAN+rVV10", "program": "VASP 6.6.1", "settings": {"functional": "mTASK"}, "run_in": "mTASK", "in_general": "Each meta-GGA is self-consistent on the ground state's structure and magnetic order, without spin–orbit coupling. Against measured gaps, our mean signed errors for s–p semiconductors and for insulators over 4.5 eV were: TASK +0.1 and −0.5 eV, mTASK +0.4 and +0.5, LAK −0.2 and −2.4, HLE17 −0.3 and −1.7, and r²SCAN −0.6 and −2.5. All were low for oxides with empty d shells, and TASK averaged −0.7 in oxides and fluorides. VASP gives the levels, and our own scripts find the band edges. Any check in GPAW calls Libxc through a wrapper of our own for LAK and HLE17, and makes some of its PAW files afresh.", "caveats": ["With Tl, Pb or Bi, mTASK's gaps lay 1.0 eV over the measured ones on average in our six tests, partly for want of spin–orbit coupling."]}, "notes": ["With Tl, Pb or Bi, mTASK's gaps lay 1.0 eV over the measured ones on average in our six tests, partly for want of spin–orbit coupling."], "structure": {"cell": {"a": 23.042, "b": 6.69, "c": 18.422, "beta": 121.01}, "sites": [["Tl", "8f", 0.0095, 0.0288, 0.3831], ["Tl", "8f", 0.1799, 0.4966, 0.5258], ["Bi", "8f", 0.1616, 0.4525, 0.7452], ["P", "8f", 0.049, 0.4773, 0.811], ["P", "8f", 0.163, 0.0065, 0.1351], ["S", "8f", 0.0256, 0.48, 0.9006], ["S", "8f", 0.098, 0.2237, 0.8095], ["S", "8f", 0.0986, 0.2301, 0.5842], ["S", "8f", 0.1013, 0.2804, 0.308], ["S", "8f", 0.1051, 0.257, 0.1005], ["S", "8f", 0.218, 0.032, 0.765], ["S", "8f", 0.2288, 0.0124, 0.0911]], "relaxed_in": "r²SCAN+rVV10", "starting_structure": "a measured one from the Crystallography Open Database"}, "values": {"band_gap_in_mTASK_in_eV": 3.13, "excess_of_the_least_direct_gap_over_the_band_gap_in_mTASK_in_eV": 0.09}, "notes_on_the_results": {"notes": ["Band gap in mTASK, by VASP, on the structure that r²SCAN+rVV10 gave: 3.13 eV, indirect, from the zone-boundary point k = (0.5, 0.5, 0) to a point near k = (0.33, 0, −0.33). The least direct gap is 3.22 eV, at Γ. Here k is in the reciprocal axes of the conventional cell.", "Band gap in r²SCAN+rVV10 itself, by our DFT code in the ground state: 2.29 eV, indirect, from a point near k = (0, 0.33, 0) to a point near k = (0.31, 0, −0.38)."]}, "run_times": {"this_calculation": ["VASP, mTASK ground state and band-edge search (48 atoms, 10 k-points): 2.8 h on 16 vCPUs (Intel Xeon)."]}}